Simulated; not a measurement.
{"formula": "Gd2Zr2O7", "space_group": "C2/m", "property": "altermagnetism and spin splitting", "method": {"name": "r²SCAN", "program": "dft", "known_error": "Its classing of a given order agreed with a second analysis for all 137 antiferromagnets in our tests, so it is as sure as the calculated order and structure."}, "notes": ["The remaining notes are on the crystal's structure and ground state.", "The gap in r²SCAN is typically 20 to 30% too narrow, by our tests.", "r²SCAN can choose the wrong magnetic order, or give one to a crystal that really has none."], "caution": "The crystal's structure or ground state is in some doubt; see the notes after the results.", "values": {"is_altermagnet": false, "largest_spin_moment_within_a_sphere_μB": 6.84}, "structure": {"cell": {"a": 7.002, "b": 9.578, "c": 5.59, "beta": 99.97}, "sites": [["Gd", "4g", 0, 0.3083, 0], ["Zr", "4i", 0.256, 0, 0.4012], ["O", "2c", 0, 0, 0.5], ["O", "4i", 0.4423, 0, 0.7279], ["O", "8j", 0.2327, 0.1719, 0.2023]], "relaxed_in": "r²SCAN", "starting_structure": "a calculated one from the Alexandria database"}, "ground_state": {"method": "r²SCAN", "program": "dft", "energy_above_hull_meV_per_atom": 117, "magnetic_order": "antiferromagnetic"}, "notes_on_the_results": {"notes": ["In the calculated order, spins are opposed in all of the Gd–Gd pairs at 3.67 Å. The real crystal's pattern can be another.", "It isn't an altermagnet, since an inversion takes one spin's atoms to the other's, which makes the two spins' bands the same at every k-point. None of the orders that were searched is one.", "The remaining notes are on the crystal's structure and ground state.", "Another structure of this formula, one from the Materials Project in space group Fd-3m, lies 99 meV per atom below the crystal."]}}